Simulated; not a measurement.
{"formula": "CoSbS3", "space_group": "Pnma", "property": "point defect", "of": {"defect": "Co on Sb's site"}, "method": {"name": "r²SCAN supercell at one k-point, searched from several starting structures in PBEsol, corrected for its size, and set against HSE06's band edges", "program": "VASP 6.6.1, with our DFT code for the band edges and the permittivity, and pydefect 0.10.1 for the correction"}, "notes": ["Charges from +2 to −4 were calculated, in a supercell of 80 atoms whose images lie 11.1 Å apart. There, at one mean-value k-point, away from Γ, VASP relaxed 39 defect structures with PBEsol, and then, with r²SCAN, the best at each charge that the defect held. A relaxation stops, often at its first step in the second functional, once it is predicted to gain under 4 meV more in the first or 8 meV in the second, and that gain is counted. One that runs out of steps may have up to 50 meV left. The size correction (after Kumagai and Oba) uses a static permittivity of 19 to 62 by axis.", "Where Co has a partly filled d or f shell, its levels are less sure, since r²SCAN misplaces such a shell."], "caution": "Some of these results are doubtful; see the notes after them.", "values": {"host_band_gap_eV": 1.05, "stable_charges": [0, -1, -2], "transition_levels": [{"charges": "0/-1", "above_valence_band_eV": 0.5, "below_conduction_band_eV": 0.55}, {"charges": "-1/-2", "above_valence_band_eV": 0.72, "below_conduction_band_eV": 0.33}], "formation_energy_with_fermi_level_at_valence_band_top_eV": {"0": 1.15, "-1": 1.66, "-2": 2.38}, "formation_energy_with_fermi_level_in_mid_gap_eV": 1.13, "growth_for_these_energies": {"favours_the_defect": "most", "chemical_potentials_from_elements_at_0_K_eV": {"Co": -1.02, "Sb": -0.49}, "in_equilibrium_with": ["the phases into which the crystal would decompose, in its place", "solid CoS₂ from the Materials Project", "solid Co₃S₄ from the Materials Project", "solid Sb₂S₃ from the Materials Project"]}, "unpaired_electrons": {"0": 0, "-1": 1, "-2": 2}, "capture_of_a_carrier": {"charge_before": 0, "captures": "electron", "zero_phonon_line_eV": 0.55, "relaxation_energy_eV": 0.32, "mean_phonon_energy_meV": 19, "huang_rhys_factor": null, "classical_barrier_to_nonradiative_capture_eV": 0.04, "emission_peak_if_radiative_eV": null, "emission_width_at_300_K_eV": null}}, "structure": {"cell": {"a": 8.502, "b": 3.537, "c": 12.551}, "sites": [["Co", "4c", 0.1565, 0.25, 0.0463], ["Sb", "4c", 0.0191, 0.25, 0.6653], ["S", "4c", 0.1831, 0.25, 0.4925], ["S", "4c", 0.2813, 0.25, 0.2067], ["S", "4c", 0.4991, 0.25, 0.5969]], "relaxed_in": "r²SCAN", "starting_structure": "a calculated one from the Alexandria database"}, "ground_state": {"method": "r²SCAN", "program": "our DFT code", "energy_above_hull_meV_per_atom": 36, "magnetic_order": "none"}, "notes_on_the_results": {"notes": ["Aligned by the mean electrostatic potential, HSE06's valence-band top lies 0.39 eV below r²SCAN's, and its conduction-band bottom 0.20 eV above r²SCAN's, whose gap is 0.46 eV with the supercell's settings. These values leave out spin–orbit coupling, which hardly changes the ground state's gap. Unless it is said below, a deep level stays put while those edges move, so its depth changes by that edge's shift.", "At a charge of 0, it has 5 S at 2.15 to 2.36 Å, where Sb had 4 S at 2.51 to 2.99 Å (of which 1 S is now 3.83 Å away), and lies 0.8 Å off the site. At a charge of −1, with one unpaired electron and 81% of the atoms' spin on one Co, it has 4 S at 2.18 to 2.34 Å, where Sb had 4 S at 2.51 to 2.99 Å, and lies 0.9 Å off the site. At a charge of −2, with two unpaired electrons and 79% of the atoms' spin on one Co, it has 4 S at 2.23 to 2.58 Å, where Sb had 4 S at 2.51 to 2.99 Å, and lies 0.9 Å off the site.", "These energies put the crystal 36 meV per atom above its competing phases of other formulas, so it is taken as level with them, which narrows the chemical potentials' range or fixes them.", "At a charge of 0 the defect can capture an electron from the conduction-band bottom, which frees 0.55 eV. The atoms then move, by 15.5 amu^½ Å in mass-weighted distance, and give 0.32 eV to phonons, so the emission peaks at 0.23 eV. Of that relaxation, 0.05 eV is the correction for the cell's size, mostly for the ions' polarisation beyond it. The motion and its forces are only those within the cell. By the forces that set off that motion, the phonons' mean energy is 19 meV, and so the Huang–Rhys factor is 17. That makes the band 0.18 eV wide at half its height in the cold, and 0.31 eV at 300 K. The two states' parabolas cross 0.04 eV up, which is the classical barrier to capture without light. Any error in HSE06's gap passes into these energies. Stiff modes rule the phonons' mean energy, and far softer ones the atoms' motion, so that Huang–Rhys factor can't be trusted. This isn't the light of a transition within Co's own d or f shells, which wasn't calculated. By these energies so much of what the capture frees goes to phonons that it would hardly give light, so its peak and width are only for information. In our tests in GaN, this method's emission peaks were 0.15 to 0.9 eV too low.", "With the Fermi level at the valence-band top, the formation energy is 6.08 eV at a charge of −4. By these runs that charge is never stable, and in a larger cell the defect may not keep it.", "The charge −1 is stable by only 0.11 eV, which is within this method's error, so it may not be stable at all. An electron that might trap itself beside it wasn't sought. Only the nearest neighbours are listed, so longer bonds may be left out. HSE06 may make the gap of a non-magnetic compound of Co far too wide, as it does pyrite's by over 1 eV, so levels may lie nearer one edge or both than is given. The edges' error also passes into the formation energies of charged states, and of those with a shallow or localised carrier.", "The remaining notes are on the crystal's structure and ground state.", "In r²SCAN, a gap as narrow as this crystal's is often half the real one, or less."], "on_the_method": {"known_error": "This sort of defect wasn't checked systematically, but donors' levels deeper than 0.1 eV were 0.4 eV from measured ones on average, and anion vacancies' 0.6 eV; formation energies were 0.5 eV off for Schottky and Frenkel pairs, nearly all in halides, and a like calculation of neutral oxygen vacancies was 0.8 eV off."}}, "run_times": {"this_property": ["Our DFT code, r²SCAN single point (20 atoms, 32 k-points): 16 s on 4 vCPUs (Intel Xeon).", "Our DFT code, r²SCAN single point (20 atoms, 165 k-points): 17 s on 16 vCPUs (Intel Xeon).", "Our DFT code, HSE06 single point with band energies (20 atoms, 48 k-points, bands at 5 k-points): 94 s on 32 vCPUs (AMD EPYC).", "Our DFT code, r²SCAN single point with band energies (20 atoms, 64 k-points, bands at 4 k-points): 33 s on 4 vCPUs (Intel Xeon).", "Our DFT code, r²SCAN DFPT Γ-point phonons, permittivity and Born charges with their ground state (20 atoms, 60 k-points, further k-points of its own for the field's response): 5.7 min on 16 vCPUs (Intel Xeon).", "Our DFT code, r²SCAN DFPT Γ-point phonons with their ground state (20 atoms, 240 k-points): 4.7 min on 16 vCPUs (Intel Xeon).", "pydefect, finite-size charge corrections, 42 runs: 2 to 4 s each on 4 vCPUs, summing to 1.8 min.", "Its runs, timed or not, include those on the perfect crystal, and any on an element, but not those behind its hull of competing phases."]}}